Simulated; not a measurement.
{"material": "amorphous C₆₁Si₂₅H₁₄ at 2.290 g/cm³", "nominal_atomic_percent": {"C": 61.0, "H": 14.0, "Si": 25.0}, "how_its_cells_were_made": "Learned potentials (NEPs) cooled 6 melts of about 113 atoms (starting temperature 4000 K) at 35 to 140 K/ps, at the stated density. Of several coolings of each, the amorphous one of lowest energy was annealed by the learned potential PET-MAD. The amorphous ones were 4 from NEP89. VASP, in r²SCAN+rVV10 without spin, then relaxed each glass's atoms at 0 K. Springs hindered gas molecules from forming while it was hot. The density is an input. So fast a quench leaves far more dangling bonds than a real film has, and the composition may really crystallise or unmix.", "cell": "Number 4 of 4. One cell's values scatter about the glass's.", "atoms_in_the_cell": {"C": 70, "H": 16, "Si": 29}, "structure": {"method": "A learned potential's quench, last relaxed in r²SCAN+rVV10 by our DFT code.", "cubic_cell_side_angstrom": 10.662, "positions_angstrom": {"C": [[3.2, 2.29, 9.66], [9.1, 4.37, 6.3], [3.11, 6.19, 6.7], [2.7, 3.97, 4.64], [9.43, 9.5, 2.7], [5.0, 6.1, 8.81], [1.55, 1.21, 3.01], [8.48, 5.39, 9.49], [9.06, 9.72, 1.34], [10.59, 9.19, 7.13], [7.02, 8.8, 7.6], [9.66, 1.96, 4.26], [2.9, 9.26, 0.1], [8.64, 6.82, 9.62], [0.52, 0.32, 0.91], [8.83, 3.02, 9.64], [5.19, 3.65, 9.26], [6.24, 10.49, 2.66], [0.85, 0.25, 2.33], [0.99, 3.39, 9.46], [7.82, 0.39, 9.89], [9.16, 0.7, 10.23], [5.94, 1.99, 6.1], [1.6, 6.12, 2.41], [7.08, 1.01, 2.78], [4.61, 2.38, 9.51], [7.74, 9.25, 0.83], [2.75, 3.32, 1.83], [9.41, 4.33, 9.52], [0.18, 9.85, 3.18], [4.05, 6.96, 2.25], [2.72, 1.92, 2.5], [9.8, 8.29, 7.89], [2.84, 6.61, 1.72], [6.58, 3.81, 9.39], [7.09, 8.76, 9.09], [6.5, 9.44, 1.78], [5.98, 8.93, 6.74], [7.49, 9.65, 10.04], [1.37, 1.11, 7.26], [4.98, 3.23, 2.82], [3.05, 4.49, 8.57], [0.32, 10.11, 4.74], [7.12, 5.09, 9.38], [8.02, 9.92, 5.03], [2.29, 5.23, 7.56], [8.98, 8.74, 5.31], [0.43, 2.18, 10.03], [1.23, 1.18, 10.62], [2.42, 3.4, 9.23], [4.78, 0.07, 10.12], [4.62, 9.0, 7.29], [3.43, 10.63, 10.4], [9.88, 10.55, 0.52], [6.9, 1.42, 9.67], [0.14, 4.51, 9.3], [7.44, 2.73, 9.56], [4.42, 4.77, 8.87], [6.19, 7.46, 3.9], [4.22, 3.68, 1.8], [5.45, 1.26, 9.74], [9.87, 7.62, 9.17], [5.27, 10.25, 3.85], [6.86, 2.73, 5.09], [7.2, 7.36, 9.51], [10.28, 9.37, 5.71], [9.7, 1.97, 9.96], [6.33, 6.24, 9.21], [2.61, 1.14, 10.28], [1.3, 2.06, 6.39]], "H": [[4.59, 4.26, 0.96], [6.46, 1.55, 6.95], [3.72, 8.67, 0.5], [8.69, 1.73, 6.86], [5.35, 9.83, 10.24], [0.79, 6.08, 1.67], [9.5, 4.29, 7.31], [4.63, 9.63, 8.2], [2.29, 3.37, 0.85], [2.12, 9.29, 0.87], [0.86, 8.98, 2.99], [3.34, 1.24, 1.9], [2.69, 6.66, 0.64], [7.9, 10.5, 5.96], [0.15, 6.3, 7.13], [10.38, 8.11, 9.99]], "Si": [[10.06, 3.6, 3.26], [6.72, 2.78, 3.16], [3.51, 9.42, 3.71], [8.38, 7.78, 6.83], [3.24, 9.72, 6.19], [10.46, 4.92, 5.17], [1.58, 3.94, 6.16], [7.67, 5.54, 6.23], [4.0, 5.11, 5.36], [2.24, 8.28, 9.19], [7.57, 6.16, 3.94], [1.49, 9.98, 7.7], [7.78, 7.2, 0.78], [8.63, 2.65, 5.68], [1.71, 4.31, 3.02], [4.66, 0.86, 5.2], [8.55, 0.43, 3.65], [5.81, 7.7, 2.04], [4.42, 6.92, 4.04], [0.73, 6.86, 4.02], [9.24, 7.84, 3.68], [6.36, 9.07, 4.86], [5.86, 3.95, 6.11], [3.71, 2.51, 3.98], [2.49, 7.54, 5.44], [8.09, 4.54, 2.29], [0.67, 1.23, 4.72], [0.75, 6.17, 8.5], [3.96, 7.36, 7.95]]}}, "density": {"method": "It's an input.", "g_per_cm3": 2.29}, "pressure": {"method": "The static pressure at that density, in r²SCAN+rVV10 by our DFT code.", "known_error": "It was within 1.5 GPa of VASP's in 19 films. It depends on the quench, and isn't a prediction of a deposited film's stress.", "gpa": 0.3}, "thermal_conductivity": {"method": "Calculated by the harmonic theory of Allen and Feldman, in r²SCAN+rVV10 without spin, by our plane-wave PAW DFT code. That relaxed the cell's atoms again at its volume, to 0.003 eV/Å, and found its force constants by perturbation theory, at 500 eV and the k-point (¼, ¼, ¼). They were interpolated to 4×4×4 wavevectors. The long-ranged forces of the Born charges are left out in this cell, where the filled and empty levels at that k-point, which may be a defect's, lie within 0.5 eV, and the levels there are smeared by 0.05 eV. A mode's diffusivity sums its couplings to the others by the heat flux, and we gave that sum's delta function a Gaussian's standard deviation of 1.9 meV, which is four spacings of the lower half of the modes. The modes have Bose–Einstein statistics, and the structure is frozen at every temperature. Anharmonicity, the long free paths of sound waves, any electrons' heat and a film's interfaces are left out.", "known_error": "It failed its check, and can read far too low. For 17 films of silicon nitride, silicon and carbon at room temperature, it gave a median 0.7 of the measured value, and 0.4 to 1.0 for eight in ten. It told them apart no better than one constant does. Hydrogenated silicon came out at a third of the measured value, and a bulk diamond-like carbon at under a tenth. Three carbon films read 0.8 to 1.5 at room temperature, and 0.4 to 0.9 at 100 K.", "cautions": ["Some of these results are doubtful; see the notes after them."], "at_300_k_w_per_m_k": 1.11, "along_x_y_and_z_at_300_k_w_per_m_k": [1.61, 1.14, 0.578], "by_temperature_w_per_m_k": {"100 K": 0.427, "150 K": 0.658, "200 K": 0.843, "250 K": 0.992, "300 K": 1.11, "400 K": 1.28, "500 K": 1.4, "600 K": 1.47}, "notes_on_the_results": {"cautions": ["In this cell, halving or doubling the Gaussian changes the value at 100 K by 16%."]}}, "notes_on_the_results": {"remarks": ["2 of the 6 melts ended with crystallites or stacked layers, and are left out."]}, "run_times": ["r²SCAN+rVV10 relaxation, perturbation theory and Allen–Feldman sums in our DFT code (115 atoms): 621 s on 16 vCPUs (AMD EPYC)."]}